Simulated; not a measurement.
{"formula": "Cs2MnSn3O8", "space_group": "R3m", "property": "orbital make-up of the electronic states", "method": {"name": "r²SCAN+U (U = 1.7 eV on Mn), with Löwdin's projections of the states", "program": "our DFT code", "known_error": "In our tests on eleven compounds of Cr to Ni, VASP's U, which acts on other orbitals than our DFT code's, gave the d states 1 to 9 points more of the valence edge, in one made the lowest empty state another band's, and moved the d states' centre up by up to 0.4 eV and the anion's p down by up to 0.6 in the five where those were compared, while another choice of orbitals often changes a share by 10 to 60% of itself."}, "notes": ["Our DFT code projects the states on free atoms' orbitals, made orthogonal by Löwdin's method, and our own script averages over energy, so counts and shares are approximate.", "A shell's centre is the mean energy of the middle 80% of its filled states, over all its element's atoms, and its marks are the means around their 10% and 90% points. Its count includes its share of the bonds, so a formally empty shell has one too.", "What a shell has below the lowest energy that is counted, as in the 2s bands of N, O and F, is left out, so its count can be short.", "Energies are from the valence-band top, and states are counted down to −12 eV, or −17 for Cs 5p and Sn 5s. A shell may have gaps between its marks, so its centre is a mean and needn't be a level. Weight in a distant band can pull a mark far out, and the centre too.", "The U lowers the filled states of the shell that it acts on and raises the empty ones, so these figures depend on its size.", "The shares of the highest filled and the lowest empty state are means over any states that are degenerate with them. Those within 0.3 eV can differ, since a flatter band nearby can outweigh that state.", "The empty d shell of Cs isn't projected on, so the other atoms' shares take in part of that weight.", "These states are calculated without spin–orbit coupling, which would split Cs 5p and Sn 5p.", "The remaining notes are on the crystal's structure and ground state.", "In our tests on oxides of divalent Mn or Ni, the gap in r²SCAN with a U was mostly too narrow, by up to 1.8 eV.", "r²SCAN+U can choose the wrong magnetic order, or give one to a crystal that really has none."], "caution": "Some of these results are doubtful; see the notes after them.", "structure": {"cell": {"a": 6.395, "c": 21.647}, "sites": [["Cs", "3a", 0, 0, 0], ["Cs", "3a", 0, 0, 0.353], ["Mn", "3a", 0, 0, 0.5148], ["Sn", "9b", 0.1662, 0.8338, 0.8348], ["O", "3a", 0, 0, 0.2184], ["O", "3a", 0, 0, 0.7841], ["O", "9b", 0.1597, 0.8403, 0.1217], ["O", "9b", 0.1783, 0.8217, 0.5512]], "relaxed_in": "r²SCAN+U (U = 1.7 eV on Mn)", "starting_structure": "a guess, made by putting other elements into another crystal's structure, and relaxing or resizing it with learned potentials"}, "values": {"filled_shells": {"Cs 5p": {"electrons_per_atom": 5.9, "centre_eV": -8.7, "lower_mark_eV": -9.4, "upper_mark_eV": -7.8}, "Mn 3d": {"electrons_per_atom": 5.2, "centre_eV": -2.41, "lower_mark_eV": -4.7, "upper_mark_eV": -0.2}, "Sn 5s": {"electrons_per_atom": 0.7, "centre_eV": -7.47, "lower_mark_eV": -8.1, "upper_mark_eV": -6.3}, "Sn 5p": {"electrons_per_atom": 0.9, "centre_eV": -5.0, "lower_mark_eV": -5.9, "upper_mark_eV": -3.5}, "O 2p": {"electrons_per_atom": 5.1, "centre_eV": -3.56, "lower_mark_eV": -6.4, "upper_mark_eV": -2.1}}, "shares_within_0.3_eV_of_the_valence_band_top_percent": {"Mn 3d": 49, "O 2p": 47, "Sn 5p": 1, "the rest": 3}, "shares_within_0.3_eV_of_the_conduction_band_bottom_percent": {"Sn 5s": 18, "O 2p": 16, "Mn 3d": 1, "the rest": 65}, "shares_of_the_highest_filled_state_percent": {"O 2p": 50, "Mn 3d": 47, "the rest": 2}, "shares_of_the_lowest_empty_state_percent": {"Sn 5s": 16, "O 2p": 13, "Mn 3d": 1, "the rest": 69}}, "ground_state": {"method": "r²SCAN+U", "program": "our DFT code", "energy_above_hull_meV_per_atom": 0, "magnetic_order": "antiferromagnetic"}, "notes_on_the_results": {"notes": ["The highest energy at which Cs 5p holds most of the states is −8.05 eV, with no empty range between that and the next filled states.", "The rest of the states lies in shells that aren't named, such as most elements' outer s, or in no orbital, as between the atoms. At the conduction-band bottom it is so large that the named shells are a poor description. Most metals' empty p shells aren't projected on, so their neighbours' counts and shares take in part of that weight."]}, "run_times": {"this_property": ["Our DFT code, r²SCAN+U single point with density of states (28 atoms, 75 k-points, 600-point k-mesh for the density of states, spin-polarised): 10 min on 16 vCPUs (Intel Xeon)."]}}